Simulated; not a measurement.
{"defect": "a vacancy of As", "place": "6.6 Å into the In₀.₅Ga₀.₅As from interface 1, the (001) interface of In₀.₅Ga₀.₅As under InP", "stack": "In₀.₅Ga₀.₅As on InP(001)", "series": ["the As vacancy in a stack of In₀.₅Ga₀.₅As on InP(001), by its depth at interface 1, the (001) interface of In₀.₅Ga₀.₅As under InP"], "model": "The clean cell has 192 atoms and is 11.8 × 11.8 Å in the plane. It repeats 19 Å of In₀.₅Ga₀.₅As and 16 Å of InP, with no vacuum. The cell is a coherent (001) superlattice of 19 Å of In₀.₅Ga₀.₅As and 16 Å of InP, with InP's r²SCAN lattice constant in the plane (a = 5.907 Å). The In₀.₅Ga₀.₅As is stretched by 0.3%. An alloy is ordered, so that each site's four neighbours have their sublattice's mean composition, and its band edges differ somewhat from a random one's. Both interfaces have In–As bonds. It was built from the ideal lattices, and r²SCAN relaxed its atoms and its period.", "method": "Plane-wave PAW DFT in our DFT code, with waves that fade out about a cutoff of 510 eV and end at 561, the one k-point (¼, ¼, ¼) and 0.01 eV of Gaussian smearing. The meta-GGA r²SCAN and the screened hybrid HSE06 each relaxed all the atoms, at a fixed lattice. The learned potential PET-MAD, which knows no charge, relaxed 70 starts near this site and proposed 24 forms. Rough neutral single points, and then the relaxed states' orbitals, suggested which charges could be stable with the Fermi level between about -0.2 and 1.2 eV on HSE06's scale below. No charge past ±4 was tried, nor past ±2 in a cell that differs from the clean one only by an O atom or an added H. r²SCAN relaxed the likeliest forms, and some that were built by rule, with the charge +3, +2, +1, 0, −1, −2, −3 or −4. In each charge that it held, it also relaxed any new form among the lowest two that another learned potential found from those forms and 32 or more distortions. That search had two rounds, whose starts and forms are counted together, repeats included. The second had more and other distortions, and handed up to twice as many forms to r²SCAN. HSE06 relaxed the lowest of them and further starts, with the charge +3, +2, +1, 0, −1, −2 or −3. Each charge's lowest state was then solved again, in every functional, with a free spin and a search for lower electronic states. A charge counts only if it stays at the defect. Its periodic images are removed by this study's own solution of Komsa and Pasquarello's model, with a Gaussian charge and a fitted dipole between layers of calculated permittivity, lined up at the far atoms. As a check, HSE06 relaxed each state again in a cell of twice the area, without that search. A layer's band edges are calculated apart, in the same functional on a k-mesh, and lined up by the potential at its inner atoms. They are the bulk material's, and lack a thin layer's confinement, though a monolayer's are those of the lone sheet. A crystal's have r²SCAN's shift from spin–orbit coupling, which nothing else has, and a glass's lie in the tails of its bands. No energy has vibrations or temperature.", "known_errors": "Against 10 measured levels of dangling bonds at Si and SiC under SiO₂, HSE06 was 0.58 eV off on average (28% of the gap). That failed our check, as it did no better between like cases than predicting no change. On Si its +1/0 levels were on average 0.31 eV too low (28%), and its 0/−1 levels 0.13 eV too high (12%). On SiC those of a C adatom over a second-layer C, which may not be the measured centre, were 2.01 eV too high (62%). Against 46 measured levels of main-group defects in bulk crystals, placed in the middle of such stacks' channels, HSE06 gave a value for 43, and was 0.13 eV off on average (7% of the gap). That missed our marks, but beat predicting no change between like cases. Against 24 measured levels of transition metals placed likewise, HSE06 was 0.18 eV off on average (13% of the gap). That passed our check. Against 7 measured valence offsets of heterojunctions, HSE06 was 0.12 eV off on average (23% of their size). That missed our marks, but beat predicting no change between like cases. HSE06's isotropic hyperfine couplings were a median of 22% from 9 measured ones. That missed our marks, but beat predicting no change between like cases. This stack's HSE06 barrier for holes from In₀.₅Ga₀.₅As into InP, as a mean over its interfaces, is 0.11 eV (33%) over the median of 3 laboratories' measurements. A 4×4 k-mesh moved r²SCAN's formation energies of seven defects by up to 0.03 eV (about 1%) in a stack on Si that is 12 Å wide, and a Si vacancy's by 0.18 eV (about 5%) in one of 11 Å. The search for forms had one round unless the method says two, and it can miss a lower one, above all in a glass. After one round, a harder search put some charge over 0.1 eV lower in r²SCAN in 18 of 70 random defects, by 0.55 eV on average (19% of those formation energies) and up to 1.3. After two, a third round did so in 8 of 50 others, by 0.47 eV on average (23% of those formation energies) and up to 1.0. A state with fewer than two unpaired electrons had our DFT code's light search for lower electronic states, and its standard one lowered none of 180 such states. In 139 defects, VASP's r²SCAN levels on the same structures differed by 0.02 eV on average (0.8% of the first layer's HSE06 gap).", "notes": ["In HSE06's charge −3 a neighbouring In has moved into the vacant site and left its own, which makes another defect. So a level between such a charge and another joins two different defects.", "A cell of twice the area moves HSE06's energy of charge −1 by +0.27 eV and −3 by +0.20 eV, so the values aren't converged to better than that.", "At a level outside the gap of In₀.₅Ga₀.₅As, one of the two charges would in time give its carrier to those bands. It stays at the defect here, since this thin cell's gap is wider or its own atoms hold it."], "conventions": "Edges, levels and orbitals count from each functional's own valence edge of In₀.₅Ga₀.₅As, where that layer comes nearest to the defect. A formation energy has the Fermi level there, and exchanges atoms with grey As. A solid element has its r²SCAN structure, with rVV10 for As, a dense k-mesh, and no spin unless it's Cr, Mn, Fe, Co or Ni. Atoms keep their numbers in the clean stack. The near atoms' places count from the defect's centre, with z across the layers. Each is at its periodic image nearest that, so a bond may cross the cell's edge. An IAO charge is an atom's charge in our DFT code's intrinsic atomic orbitals. A distortion includes any shift of whole layers against each other, which so small a cell can exaggerate.", "the_site_in_the_clean_stack_in_HSE06": {"atoms": [{"atom": "As68", "bonds_angstrom": ["Ga 2.485", "Ga 2.488", "In 2.621", "In 2.626"], "bond_angles_degrees": [105.7, 108.3, 109.6, 109.6, 110.1, 113.2], "iao_charge": -0.17}], "distances_between_its_neighbours_angstrom": [4.14, 4.15, 4.18, 4.18, 4.18, 4.19]}, "band_edges_eV": {"HSE06": {"In₀.₅Ga₀.₅As": {"valence": 0.0, "conduction": 0.51}, "InP": {"valence": -0.46, "conduction": 0.86}}, "HISS": {"In₀.₅Ga₀.₅As": {"valence": 0.0, "conduction": 0.83}, "InP": {"valence": -0.5, "conduction": 1.2}}, "TASK": {"In₀.₅Ga₀.₅As": {"valence": 0.0, "conduction": 0.82}, "InP": {"valence": -0.47, "conduction": 1.31}}, "r²SCAN": {"In₀.₅Ga₀.₅As": {"valence": 0.0, "conduction": 0.19}, "InP": {"valence": -0.42, "conduction": 0.58}}, "G₀W₀ from HSE06, in the bulk crystal, on HSE06's scale, with no like correction to the defect's levels": {"known_error": "G₀W₀'s edges aren't shown to be better than the hybrids'. It has no vertex terms or vibrations, its gap of Si is 1.41 eV, or 26% over the 1.12 measured at room temperature, and a start from r²SCAN made seven crystals' gaps 6 to 15% narrower.", "In₀.₅Ga₀.₅As": {"valence": -0.54, "conduction": 0.13}, "InP": {"valence": -1.03, "conduction": 0.44}}}, "lowest held charges as the Fermi level rises through the gap of In₀.₅Ga₀.₅As": {"HSE06": ["+1"], "HISS": ["+1"], "TASK": ["+1", "−1"], "r²SCAN": ["+1"]}, "charge_transition_levels": [{"charges": "+3/+2", "eV": {"HSE06": 0.03, "HISS": 0.21, "TASK": -0.24}, "against In₀.₅Ga₀.₅As": {"in the gap": ["HSE06", "HISS"], "under the valence edge": ["TASK"]}, "in_HSE06": {"both_charges_can_be_the_lowest": false, "mass_weighted_distortion_angstrom_root_u": 9.9, "from the edges of In₀.₅Ga₀.₅As, eV": {"over_valence": 0.03, "under_conduction": 0.48}, "from the edges of InP, eV": {"over_valence": 0.5, "under_conduction": 0.82}, "at the fixed atoms of charge +3": {"vertical_level_eV": 0.53, "relaxation_energy_eV": 0.5}, "eV in a cell of twice the area": 0.06}}, {"charges": "+3/+1", "eV": {"HSE06": -0.26, "HISS": -0.08, "TASK": -0.51, "r²SCAN": -0.5}, "against In₀.₅Ga₀.₅As": {"under the valence edge": ["HSE06", "HISS", "TASK", "r²SCAN"]}, "in_HSE06": {"both_charges_can_be_the_lowest": true, "mass_weighted_distortion_angstrom_root_u": 18.2, "note": "The two charges differ in their bonds, so the distortion and any relaxation energy include that rebonding, which may have a barrier.", "from the edges of In₀.₅Ga₀.₅As, eV": {"over_valence": -0.26, "under_conduction": 0.77}, "from the edges of InP, eV": {"over_valence": 0.21, "under_conduction": 1.11}, "eV in a cell of twice the area": -0.24}}, {"charges": "+2/+1", "eV": {"HSE06": -0.55, "HISS": -0.36, "TASK": -0.77}, "against In₀.₅Ga₀.₅As": {"under the valence edge": ["HSE06", "HISS", "TASK"]}, "in_HSE06": {"both_charges_can_be_the_lowest": false, "mass_weighted_distortion_angstrom_root_u": 8.4, "note": "The two charges differ in their bonds, so the distortion and any relaxation energy include that rebonding, which may have a barrier.", "from the edges of In₀.₅Ga₀.₅As, eV": {"over_valence": -0.55, "under_conduction": 1.06}, "from the edges of InP, eV": {"over_valence": -0.08, "under_conduction": 1.41}, "at the fixed atoms of charge +2": {"vertical_level_eV": 0.16, "relaxation_energy_eV": 0.71}, "eV in a cell of twice the area": -0.53}}, {"charges": "+1/0", "eV": {"HSE06": 0.78, "HISS": 0.99, "TASK": 0.68, "r²SCAN": 0.52}, "against In₀.₅Ga₀.₅As": {"over the conduction edge": ["HSE06", "HISS", "r²SCAN"], "in the gap": ["TASK"]}, "in_HSE06": {"both_charges_can_be_the_lowest": false, "mass_weighted_distortion_angstrom_root_u": 6.0, "from the edges of In₀.₅Ga₀.₅As, eV": {"over_valence": 0.78, "under_conduction": -0.27}, "from the edges of InP, eV": {"over_valence": 1.25, "under_conduction": 0.07}, "at the fixed atoms of charge +1": {"vertical_level_eV": 1.21, "relaxation_energy_eV": 0.42}, "at the fixed atoms of charge 0": {"vertical_level_eV": 0.37, "relaxation_energy_eV": 0.41}, "eV in a cell of twice the area": 0.86}}, {"charges": "+1/−1", "eV": {"HSE06": 0.73, "HISS": 0.97, "TASK": 0.68, "r²SCAN": 0.49}, "against In₀.₅Ga₀.₅As": {"over the conduction edge": ["HSE06", "HISS", "r²SCAN"], "in the gap": ["TASK"]}, "in_HSE06": {"both_charges_can_be_the_lowest": true, "mass_weighted_distortion_angstrom_root_u": 12.2, "note": "The two charges differ in their bonds, so the distortion and any relaxation energy include that rebonding, which may have a barrier.", "from the edges of In₀.₅Ga₀.₅As, eV": {"over_valence": 0.73, "under_conduction": -0.22}, "from the edges of InP, eV": {"over_valence": 1.2, "under_conduction": 0.12}, "eV in a cell of twice the area": 0.85}}, {"charges": "0/−1", "eV": {"HSE06": 0.69, "HISS": 0.95, "TASK": 0.68, "r²SCAN": 0.46}, "against In₀.₅Ga₀.₅As": {"over the conduction edge": ["HSE06", "HISS", "r²SCAN"], "in the gap": ["TASK"]}, "in_HSE06": {"both_charges_can_be_the_lowest": false, "note": "The two charges differ in their bonds, so the distortion and any relaxation energy include that rebonding, which may have a barrier.", "from the edges of In₀.₅Ga₀.₅As, eV": {"over_valence": 0.69, "under_conduction": -0.17}, "from the edges of InP, eV": {"over_valence": 1.15, "under_conduction": 0.17}, "at the fixed atoms of charge 0": {"vertical_level_eV": 1.09, "relaxation_energy_eV": 0.4}, "at the fixed atoms of charge −1": {"vertical_level_eV": 0.38, "relaxation_energy_eV": 0.31}, "eV in a cell of twice the area": 0.83}}, {"charges": "−1/−2", "eV": {"HSE06": 1.16, "HISS": 1.42, "TASK": 1.11, "r²SCAN": 0.87}, "against In₀.₅Ga₀.₅As": {"over the conduction edge": ["HSE06", "HISS", "TASK", "r²SCAN"]}, "in_HSE06": {"both_charges_can_be_the_lowest": false, "note": "The two charges differ in their bonds, so the distortion and any relaxation energy include that rebonding, which may have a barrier.", "from the edges of In₀.₅Ga₀.₅As, eV": {"over_valence": 1.16, "under_conduction": -0.65}, "from the edges of InP, eV": {"over_valence": 1.63, "under_conduction": -0.31}, "at the fixed atoms of charge −2": {"vertical_level_eV": 0.68, "relaxation_energy_eV": 0.48}, "eV in a cell of twice the area": 1.02}}, {"charges": "−1/−3", "eV": {"HSE06": 1.07, "HISS": 1.27, "TASK": 1.03, "r²SCAN": 0.81}, "against In₀.₅Ga₀.₅As": {"over the conduction edge": ["HSE06", "HISS", "TASK", "r²SCAN"]}, "in_HSE06": {"both_charges_can_be_the_lowest": true, "mass_weighted_distortion_angstrom_root_u": 12.6, "note": "The two charges differ in their bonds, so the distortion and any relaxation energy include that rebonding, which may have a barrier.", "from the edges of In₀.₅Ga₀.₅As, eV": {"over_valence": 1.07, "under_conduction": -0.55}, "from the edges of InP, eV": {"over_valence": 1.53, "under_conduction": -0.21}, "eV in a cell of twice the area": 1.03}}, {"charges": "−2/−3", "eV": {"HSE06": 0.97, "HISS": 1.13, "TASK": 0.94, "r²SCAN": 0.75}, "against In₀.₅Ga₀.₅As": {"over the conduction edge": ["HSE06", "HISS", "TASK", "r²SCAN"]}, "in_HSE06": {"both_charges_can_be_the_lowest": false, "from the edges of In₀.₅Ga₀.₅As, eV": {"over_valence": 0.97, "under_conduction": -0.46}, "from the edges of InP, eV": {"over_valence": 1.44, "under_conduction": -0.12}, "at the fixed atoms of charge −2": {"vertical_level_eV": 1.23, "relaxation_energy_eV": 0.26}, "at the fixed atoms of charge −3": {"vertical_level_eV": 0.75, "relaxation_energy_eV": 0.22}, "eV in a cell of twice the area": 1.05}}], "U = E(q+1) + E(q−1) − 2E(q), in eV, by q": {"+2": {"HSE06": -0.58, "HISS": -0.57, "TASK": -0.53}, "+1": {"HSE06": 1.33, "HISS": 1.36, "TASK": 1.46}, "0": {"HSE06": -0.1, "HISS": -0.04, "TASK": 0.0, "r²SCAN": -0.06}, "−1": {"HSE06": 0.48, "HISS": 0.47, "TASK": 0.43, "r²SCAN": 0.41}, "−2": {"HSE06": -0.19, "HISS": -0.29, "TASK": -0.17, "r²SCAN": -0.12}}, "charge_states": [{"charge": "+3", "formation_energy_eV": {"HSE06": 2.64, "HISS": 2.51, "r²SCAN": 3.29}, "in_HSE06": {"net_spin_moment_mu_B": 0, "atoms": [{"atom": "Ga80", "bonds_angstrom": {"As84": 2.399, "As88": 2.409, "As72": 2.417}, "bond_angles_degrees": [116.2, 118.8, 121.4], "iao_charge": 0.23, "iao_charge_in_the_clean_stack": 0.1}, {"atom": "Ga63", "bonds_angstrom": {"As51": 2.405, "As56": 2.413, "As71": 2.421}, "bond_angles_degrees": [117.9, 118.1, 120.9], "iao_charge": 0.25, "iao_charge_in_the_clean_stack": 0.11}, {"atom": "In60", "bonds_angstrom": {"As54": 2.562, "As52": 2.565, "As70": 2.568}, "bond_angles_degrees": [115.6, 119.1, 119.7], "iao_charge": 0.38, "iao_charge_in_the_clean_stack": 0.24}, {"atom": "In75", "bonds_angstrom": {"As86": 2.567, "As83": 2.572, "As69": 2.576}, "bond_angles_degrees": [115.1, 118.4, 121.8], "iao_charge": 0.38, "iao_charge_in_the_clean_stack": 0.24}], "distances_across_the_defect_angstrom": {"In60–In75": 5.0, "Ga80–In60": 5.07, "Ga80–In75": 5.08, "Ga63–In60": 5.09, "Ga63–In75": 5.13, "Ga80–Ga63": 5.22}, "largest_move_of_a_host_atom_angstrom": {"within 5 Å": 0.62, "beyond": 0.14}, "localised_orbitals": [{"eV": 0.54, "spin": "both", "filling": 0.0, "share_on_the_near_atoms": 0.68, "largest_shares": {"In75": 0.17, "In60": 0.14, "Ga80": 0.12, "Ga63": 0.08}}, {"eV": 1.25, "spin": "both", "filling": 0.0, "share_on_the_near_atoms": 0.42, "largest_shares": {"Ga63": 0.13, "In60": 0.07, "Ga47": 0.03, "Ga80": 0.03}}, {"eV": 1.38, "spin": "both", "filling": 0.0, "share_on_the_near_atoms": 0.47, "largest_shares": {"In60": 0.13, "Ga63": 0.07, "Ga80": 0.07, "In75": 0.03}}], "included_correction_for_periodic_images_eV": 0.3, "near_atoms_angstrom": {"Ga63": [1.68, 1.83, -1.85], "Ga80": [1.68, -1.87, 1.83], "In60": [-1.9, -1.78, -1.76], "In75": [-1.9, 1.73, 1.81], "As71": [2.75, 2.93, 0.02], "As56": [2.74, -0.03, -2.97], "As88": [2.74, -0.04, 2.98], "As72": [2.76, -3.0, -0.01], "As52": [0.06, -2.93, -2.94], "As83": [0.06, 2.94, 2.95], "As51": [-0.03, 3.04, -3.04], "As84": [-0.03, -3.03, 3.05], "As69": [-3.19, 2.96, -0.05], "As54": [-3.21, 0.05, -3.0], "As86": [-3.22, -0.13, 3.0], "As70": [-3.21, -3.03, 0.06], "Ga95": [1.35, 1.42, 4.47]}}, "change of HSE06's formation energy in a cell of twice the area, eV": 0.0}, {"charge": "+2", "formation_energy_eV": {"HSE06": 2.67, "HISS": 2.72}, "in_HSE06": {"net_spin_moment_mu_B": 1, "atoms": [{"atom": "Ga80", "bonds_angstrom": {"As84": 2.404, "As88": 2.414, "As72": 2.419}, "bond_angles_degrees": [116.0, 118.2, 119.9], "iao_charge": 0.2, "iao_charge_in_the_clean_stack": 0.1}, {"atom": "Ga63", "bonds_angstrom": {"As51": 2.409, "As56": 2.416, "As71": 2.421}, "bond_angles_degrees": [117.8, 118.0, 120.0], "iao_charge": 0.23, "iao_charge_in_the_clean_stack": 0.11}, {"atom": "In60", "bonds_angstrom": {"As70": 2.612, "As54": 2.613, "As52": 2.645}, "bond_angles_degrees": [108.8, 109.2, 109.5], "iao_charge": 0.21, "iao_charge_in_the_clean_stack": 0.24}, {"atom": "In75", "bonds_angstrom": {"As86": 2.608, "As69": 2.614, "As83": 2.646}, "bond_angles_degrees": [109.1, 109.7, 112.0], "iao_charge": 0.22, "iao_charge_in_the_clean_stack": 0.24}], "distances_across_the_defect_angstrom": {"In60–In75": 3.93, "Ga80–In60": 4.57, "Ga80–In75": 4.62, "Ga63–In60": 4.64, "Ga63–In75": 4.68, "Ga80–Ga63": 5.14}, "largest_move_of_a_host_atom_angstrom": {"within 5 Å": 0.58, "beyond": 0.13}, "hirshfeld_spins": {"In60": 0.25, "In75": 0.24, "Ga80": 0.05, "As70": 0.04}, "hyperfine_couplings_MHz": [{"atom": "In60", "isotope": "In-115", "isotropic": 439.8, "principal_values": [366.3, 369.5, 583.5]}, {"atom": "In75", "isotope": "In-115", "isotropic": 406.5, "principal_values": [335.8, 338.6, 545.1]}, {"atom": "Ga63", "isotope": "Ga-69", "isotropic": 32.5, "principal_values": [30.1, 30.3, 37.0]}, {"atom": "As86", "isotope": "As-75", "isotropic": 8.7, "principal_values": [-6.5, -4.5, 36.9]}], "localised_orbitals": [{"eV": -0.68, "spin": "up", "filling": 1.0, "share_on_the_near_atoms": 0.38, "largest_shares": {"In60": 0.12, "In75": 0.09, "As70": 0.03, "As86": 0.02}}, {"eV": 0.15, "spin": "down", "filling": 0.0, "share_on_the_near_atoms": 0.74, "largest_shares": {"In60": 0.2, "In75": 0.2, "Ga80": 0.06, "As70": 0.04}}, {"eV": 0.99, "spin": "up", "filling": 0.0, "share_on_the_near_atoms": 0.56, "largest_shares": {"In60": 0.17, "In75": 0.11, "Ga63": 0.06, "As52": 0.04}}, {"eV": 1.14, "spin": "down", "filling": 0.0, "share_on_the_near_atoms": 0.43, "largest_shares": {"Ga63": 0.13, "In60": 0.09, "Ga62": 0.03, "In57": 0.03}}], "included_correction_for_periodic_images_eV": 0.13, "near_atoms_angstrom": {"In60": [-1.66, -1.4, -1.37], "In75": [-1.68, 1.36, 1.43], "Ga80": [1.63, -1.84, 1.78], "Ga63": [1.66, 1.82, -1.82], "As52": [0.0, -2.84, -2.84], "As83": [0.0, 2.84, 2.84], "As56": [2.74, -0.02, -2.95], "As88": [2.74, -0.05, 2.96], "As71": [2.77, 2.94, 0.02], "As72": [2.76, -3.0, -0.01], "As51": [-0.03, 3.05, -3.03], "As84": [-0.04, -3.04, 3.04], "As69": [-3.17, 2.93, -0.04], "As54": [-3.17, 0.03, -2.93], "As86": [-3.19, -0.12, 2.96], "As70": [-3.17, -2.99, 0.04], "Ga95": [1.34, 1.42, 4.41]}}, "change of HSE06's formation energy in a cell of twice the area, eV": 0.02}, {"charge": "+1", "formation_energy_eV": {"HSE06": 2.12, "HISS": 2.35, "r²SCAN": 2.3}, "in_HSE06": {"net_spin_moment_mu_B": 0, "atoms": [{"atom": "Ga80", "bonds_angstrom": {"As84": 2.406, "As88": 2.416, "As72": 2.418}, "bond_angles_degrees": [116.1, 118.2, 119.1], "iao_charge": 0.2, "iao_charge_in_the_clean_stack": 0.1}, {"atom": "Ga63", "bonds_angstrom": {"As51": 2.411, "As56": 2.416, "As71": 2.42}, "bond_angles_degrees": [117.8, 118.2, 119.6], "iao_charge": 0.23, "iao_charge_in_the_clean_stack": 0.11}, {"atom": "In60", "bonds_angstrom": {"As70": 2.675, "As54": 2.682, "As52": 2.744, "In75": 3.06}, "bond_angles_degrees": [98.7, 99.0, 99.4, 100.7, 101.3, 149.1], "iao_charge": 0.12, "iao_charge_in_the_clean_stack": 0.24}, {"atom": "In75", "bonds_angstrom": {"As86": 2.671, "As69": 2.681, "As83": 2.743, "In60": 3.06}, "bond_angles_degrees": [98.4, 100.4, 100.6, 100.8, 100.9, 148.0], "iao_charge": 0.12, "iao_charge_in_the_clean_stack": 0.24}], "distances_across_the_defect_angstrom": {"In60–In75": 3.06, "Ga80–In60": 4.25, "Ga80–In75": 4.3, "Ga63–In60": 4.35, "Ga63–In75": 4.37, "Ga80–Ga63": 5.13}, "new_bonds_angstrom": {"In60–In75": 3.06}, "largest_move_of_a_host_atom_angstrom": {"within 5 Å": 0.58, "beyond": 0.2}, "localised_orbitals": [{"eV": 1.19, "spin": "both", "filling": 0.0, "share_on_the_near_atoms": 0.47, "largest_shares": {"Ga63": 0.15, "In60": 0.07, "In75": 0.06, "Ga62": 0.03}}, {"eV": 1.38, "spin": "both", "filling": 0.0, "share_on_the_near_atoms": 0.43, "largest_shares": {"Ga63": 0.09, "In60": 0.08, "In75": 0.06, "Ga80": 0.03}}, {"eV": 1.62, "spin": "both", "filling": 0.0, "share_on_the_near_atoms": 0.38, "largest_shares": {"Ga80": 0.11, "In60": 0.04, "In75": 0.04, "As52": 0.03}}], "included_correction_for_periodic_images_eV": 0.04, "near_atoms_angstrom": {"In60": [-1.48, -1.1, -1.06], "In75": [-1.5, 1.05, 1.11], "Ga80": [1.61, -1.84, 1.77], "Ga63": [1.65, 1.83, -1.81], "As83": [-0.06, 2.73, 2.73], "As52": [-0.05, -2.75, -2.73], "As56": [2.74, -0.01, -2.94], "As88": [2.74, -0.06, 2.94], "As71": [2.78, 2.95, 0.01], "As72": [2.77, -3.0, -0.01], "As69": [-3.13, 2.87, 0.01], "As54": [-3.13, -0.01, -2.86], "As86": [-3.15, -0.07, 2.89], "As70": [-3.12, -2.93, 0.0], "As51": [-0.04, 3.05, -3.02], "As84": [-0.05, -3.06, 3.03], "Ga95": [1.31, 1.42, 4.35]}}, "change of HSE06's formation energy in a cell of twice the area, eV": 0.04}, {"charge": "0", "formation_energy_eV": {"HSE06": 2.9, "HISS": 3.35, "r²SCAN": 2.82}, "in_HSE06": {"net_spin_moment_mu_B": 1, "atoms": [{"atom": "Ga80", "bonds_angstrom": {"As84": 2.41, "As72": 2.415, "As88": 2.419}, "bond_angles_degrees": [116.2, 118.2, 119.4], "iao_charge": 0.2, "iao_charge_in_the_clean_stack": 0.1}, {"atom": "Ga63", "bonds_angstrom": {"As51": 2.488, "As71": 2.497, "As56": 2.52}, "bond_angles_degrees": [107.1, 108.3, 108.5], "iao_charge": 0.0, "iao_charge_in_the_clean_stack": 0.11}, {"atom": "In60", "bonds_angstrom": {"As70": 2.679, "As54": 2.685, "As52": 2.736, "In75": 3.021}, "bond_angles_degrees": [99.0, 99.6, 99.6, 100.1, 103.1, 147.3], "iao_charge": 0.13, "iao_charge_in_the_clean_stack": 0.24}, {"atom": "In75", "bonds_angstrom": {"As69": 2.687, "As86": 2.72, "As83": 2.758, "In60": 3.021}, "bond_angles_degrees": [97.9, 98.0, 98.1, 99.4, 102.0, 151.2], "iao_charge": 0.13, "iao_charge_in_the_clean_stack": 0.24}], "distances_across_the_defect_angstrom": {"In60–In75": 3.02, "Ga63–In75": 3.66, "Ga63–In60": 3.81, "Ga80–In60": 4.27, "Ga80–In75": 4.27, "Ga80–Ga63": 4.67}, "new_bonds_angstrom": {"In60–In75": 3.02}, "largest_move_of_a_host_atom_angstrom": {"within 5 Å": 0.65, "beyond": 0.22}, "hirshfeld_spins": {"Ga63": 0.34, "In60": 0.07, "As51": 0.06, "As71": 0.06}, "hyperfine_couplings_MHz": [{"atom": "Ga63", "isotope": "Ga-69", "isotropic": 1967.0, "principal_values": [1902.1, 1903.0, 2096.0]}, {"atom": "In60", "isotope": "In-115", "isotropic": 759.0, "principal_values": [739.5, 750.4, 786.9]}, {"atom": "As71", "isotope": "As-75", "isotropic": 175.6, "principal_values": [159.3, 164.4, 203.1]}, {"atom": "As51", "isotope": "As-75", "isotropic": 142.5, "principal_values": [124.2, 128.6, 174.8]}], "localised_orbitals": [{"eV": 0.38, "spin": "up", "filling": 1.0, "share_on_the_near_atoms": 0.63, "largest_shares": {"Ga63": 0.27, "In60": 0.07, "As71": 0.06, "As56": 0.06}}, {"eV": 1.13, "spin": "down", "filling": 0.0, "share_on_the_near_atoms": 0.54, "largest_shares": {"Ga63": 0.22, "In60": 0.07, "As71": 0.05, "As51": 0.04}}, {"eV": 1.43, "spin": "up", "filling": 0.0, "share_on_the_near_atoms": 0.46, "largest_shares": {"In60": 0.1, "In75": 0.09, "Ga80": 0.06, "As83": 0.03}}, {"eV": 1.48, "spin": "down", "filling": 0.0, "share_on_the_near_atoms": 0.43, "largest_shares": {"In60": 0.09, "In75": 0.07, "Ga80": 0.06, "Ga63": 0.04}}], "included_correction_for_periodic_images_eV": 0.0, "near_atoms_angstrom": {"In75": [-1.42, 1.06, 1.02], "In60": [-1.48, -1.12, -1.08], "Ga63": [1.25, 1.52, -1.44], "Ga80": [1.63, -1.85, 1.76], "As83": [-0.05, 2.74, 2.72], "As52": [-0.04, -2.76, -2.73], "As56": [2.69, 0.03, -2.88], "As71": [2.74, 2.93, -0.02], "As88": [2.75, -0.06, 2.93], "As72": [2.78, -3.01, -0.02], "As86": [-3.11, -0.04, 2.84], "As69": [-3.12, 2.87, -0.01], "As51": [-0.01, 3.03, -2.98], "As54": [-3.13, 0.0, -2.87], "As84": [-0.04, -3.05, 3.01], "As70": [-3.13, -2.93, -0.02], "Ga95": [1.32, 1.42, 4.33]}}, "change of HSE06's formation energy in a cell of twice the area, eV": 0.12, "higher_forms_without_the_electronic_search": {"r²SCAN": [{"eV_higher": 0.18, "net_spin_moment_mu_B": 1, "new_bonds_angstrom": {"In60–In75": 3.01}}]}}, {"charge": "−1", "formation_energy_eV": {"HSE06": 3.59, "HISS": 4.3, "r²SCAN": 3.27}, "in_HSE06": {"net_spin_moment_mu_B": 0, "atoms": [{"atom": "Ga80", "bonds_angstrom": {"As84": 2.41, "As72": 2.417, "As88": 2.43}, "bond_angles_degrees": [116.0, 118.7, 118.9], "iao_charge": 0.2, "iao_charge_in_the_clean_stack": 0.1}, {"atom": "Ga63", "bonds_angstrom": {"As71": 2.493, "As51": 2.52, "As56": 2.629, "In75": 2.829}, "bond_angles_degrees": [99.2, 102.9, 103.6, 107.2, 109.1, 133.3], "iao_charge": -0.05, "iao_charge_in_the_clean_stack": 0.11}, {"atom": "In60", "bonds_angstrom": {"As70": 2.629, "As54": 2.71, "As52": 2.727, "In75": 2.945}, "bond_angles_degrees": [97.0, 99.0, 101.7, 102.7, 114.9, 134.9], "iao_charge": 0.09, "iao_charge_in_the_clean_stack": 0.24}, {"atom": "In75", "bonds_angstrom": {"As69": 2.749, "As83": 2.825, "Ga63": 2.829, "In60": 2.945}, "bond_angles_degrees": [85.5, 93.7, 96.6, 103.6, 106.6, 161.2], "iao_charge": 0.09, "iao_charge_in_the_clean_stack": 0.24}, {"atom": "As86", "bonds_angstrom": {"Ga78": 2.473, "Ga93": 2.489, "In92": 2.606}, "bond_angles_degrees": [101.4, 104.7, 106.3], "iao_charge": -0.19, "iao_charge_in_the_clean_stack": -0.17}], "distances_across_the_defect_angstrom": {"Ga63–In75": 2.83, "In60–In75": 2.95, "Ga63–In60": 3.92, "Ga80–In75": 4.11, "Ga80–In60": 4.26, "Ga80–Ga63": 4.6}, "new_bonds_angstrom": {"In60–In75": 2.95, "Ga63–In75": 2.83}, "broken_bonds_angstrom": {"In75–As86": 3.05}, "largest_move_of_a_host_atom_angstrom": {"within 5 Å": 1.12, "beyond": 0.25}, "localised_orbitals": [{"eV": 0.4, "spin": "both", "filling": 1.0, "share_on_the_near_atoms": 0.64, "largest_shares": {"Ga63": 0.15, "In60": 0.12, "In75": 0.09, "As71": 0.05}}, {"eV": 1.99, "spin": "both", "filling": 0.0, "share_on_the_near_atoms": 0.41, "largest_shares": {"Ga80": 0.1, "In75": 0.07, "Ga63": 0.04, "As69": 0.03}}], "included_correction_for_periodic_images_eV": 0.0, "near_atoms_angstrom": {"In75": [-1.0, 1.1, 0.62], "In60": [-1.54, -1.27, -1.05], "Ga63": [1.09, 1.63, -1.2], "Ga80": [1.62, -1.86, 1.75], "As56": [2.56, 0.1, -2.75], "As83": [-0.03, 2.73, 2.71], "As52": [-0.06, -2.8, -2.74], "As88": [2.76, -0.06, 2.92], "As86": [-2.98, 0.08, 2.71], "As71": [2.79, 2.99, 0.0], "As72": [2.78, -3.03, -0.02], "As69": [-3.05, 2.82, -0.02], "As54": [-3.13, -0.04, -2.86], "As51": [0.0, 3.05, -2.97], "As84": [-0.05, -3.06, 3.02], "As70": [-3.2, -3.01, 0.01], "Ga95": [1.33, 1.43, 4.32], "In92": [-1.65, -1.43, 4.37], "Ga78": [-4.47, -1.48, 1.49], "Ga93": [-4.43, 1.36, 4.26]}}, "change of HSE06's formation energy in a cell of twice the area, eV": 0.27, "higher_forms_without_the_electronic_search": {"r²SCAN": [{"eV_higher": 0.08, "net_spin_moment_mu_B": 0, "new_bonds_angstrom": {"In60–In75": 3.22, "Ga63–In75": 2.9}}, {"eV_higher": 0.14, "net_spin_moment_mu_B": 0, "new_bonds_angstrom": {"In60–Ga63": 2.85, "In60–In75": 2.95}, "broken_bonds_angstrom": {"In60–As70": 3.06}}, {"eV_higher": 0.35, "net_spin_moment_mu_B": 0, "new_bonds_angstrom": {"In60–In75": 3.02}}, {"eV_higher": 0.39, "net_spin_moment_mu_B": 0, "new_bonds_angstrom": {"In60–In75": 2.93, "In75–Ga80": 2.79}, "broken_bonds_angstrom": {"As69–In75": 3.21}}]}}, {"charge": "−2", "formation_energy_eV": {"HSE06": 4.75, "HISS": 5.72, "r²SCAN": 4.14}, "in_HSE06": {"net_spin_moment_mu_B": 1, "atoms": [{"atom": "Ga80", "bonds_angstrom": {"As84": 2.47, "As88": 2.508, "As72": 2.549, "In75": 2.984}, "bond_angles_degrees": [97.7, 105.0, 105.7, 108.3, 111.3, 127.3], "iao_charge": 0.0, "iao_charge_in_the_clean_stack": 0.1}, {"atom": "Ga63", "bonds_angstrom": {"As71": 2.497, "As51": 2.507, "As56": 2.595, "In75": 2.747}, "bond_angles_degrees": [102.2, 103.3, 104.2, 109.0, 111.1, 126.1], "iao_charge": -0.05, "iao_charge_in_the_clean_stack": 0.11}, {"atom": "In60", "bonds_angstrom": {"As70": 2.621, "As54": 2.678, "As52": 2.694, "In75": 2.951}, "bond_angles_degrees": [103.4, 104.3, 104.4, 105.4, 111.9, 125.4], "iao_charge": 0.14, "iao_charge_in_the_clean_stack": 0.24}, {"atom": "In75", "bonds_angstrom": {"Ga63": 2.747, "As83": 2.864, "In60": 2.951, "Ga80": 2.984}, "bond_angles_degrees": [81.6, 89.3, 93.0, 99.4, 99.7, 171.1], "iao_charge": 0.05, "iao_charge_in_the_clean_stack": 0.24}, {"atom": "As69", "bonds_angstrom": {"Ga61": 2.465, "Ga77": 2.516, "In59": 2.612}, "bond_angles_degrees": [101.0, 105.1, 105.4], "iao_charge": -0.19, "iao_charge_in_the_clean_stack": -0.17}, {"atom": "As86", "bonds_angstrom": {"Ga78": 2.469, "Ga93": 2.485, "In92": 2.609}, "bond_angles_degrees": [102.0, 104.1, 104.8], "iao_charge": -0.2, "iao_charge_in_the_clean_stack": -0.17}], "distances_across_the_defect_angstrom": {"Ga63–In75": 2.75, "In60–In75": 2.95, "Ga80–In75": 2.98, "Ga80–In60": 3.88, "Ga63–In60": 4.01, "Ga80–Ga63": 4.16}, "new_bonds_angstrom": {"In60–In75": 2.95, "Ga63–In75": 2.75, "In75–Ga80": 2.98}, "broken_bonds_angstrom": {"As69–In75": 3.11, "In75–As86": 3.18}, "largest_move_of_a_host_atom_angstrom": {"within 5 Å": 1.46, "beyond": 0.28}, "hirshfeld_spins": {"Ga80": 0.18, "In60": 0.15, "In75": 0.12, "As88": 0.06}, "hyperfine_couplings_MHz": [{"atom": "In60", "isotope": "In-115", "isotropic": 1667.1, "principal_values": [1614.4, 1623.9, 1763.1]}, {"atom": "Ga80", "isotope": "Ga-69", "isotropic": 862.4, "principal_values": [817.5, 821.4, 948.3]}, {"atom": "In75", "isotope": "In-115", "isotropic": -289.9, "principal_values": [-344.1, -332.1, -193.6]}, {"atom": "As88", "isotope": "As-75", "isotropic": 143.5, "principal_values": [123.3, 126.5, 180.7]}], "localised_orbitals": [{"eV": 0.39, "spin": "up", "filling": 1.0, "share_on_the_near_atoms": 0.62, "largest_shares": {"Ga63": 0.15, "In75": 0.09, "As86": 0.06, "In60": 0.05}}, {"eV": 0.48, "spin": "down", "filling": 1.0, "share_on_the_near_atoms": 0.63, "largest_shares": {"Ga63": 0.16, "In75": 0.1, "As86": 0.06, "In60": 0.06}}, {"eV": 0.71, "spin": "up", "filling": 1.0, "share_on_the_near_atoms": 0.65, "largest_shares": {"In60": 0.14, "Ga80": 0.13, "In75": 0.1, "As54": 0.05}}, {"eV": 1.27, "spin": "down", "filling": 0.0, "share_on_the_near_atoms": 0.62, "largest_shares": {"Ga80": 0.14, "In60": 0.13, "In75": 0.1, "As88": 0.05}}], "included_correction_for_periodic_images_eV": 0.06, "near_atoms_angstrom": {"In75": [-0.62, 0.78, 0.66], "Ga63": [1.14, 1.61, -1.28], "In60": [-1.6, -1.32, -1.17], "Ga80": [1.17, -1.45, 1.54], "As56": [2.59, 0.08, -2.79], "As83": [-0.02, 2.71, 2.69], "As72": [2.65, -2.91, 0.06], "As52": [-0.05, -2.83, -2.79], "As86": [-2.96, 0.08, 2.7], "As88": [2.75, -0.09, 2.94], "As69": [-2.98, 2.72, 0.09], "As71": [2.79, 2.98, -0.01], "As51": [-0.01, 3.07, -2.96], "As84": [-0.01, -3.03, 3.02], "As54": [-3.18, 0.0, -2.89], "As70": [-3.2, -3.0, 0.03], "Ga95": [1.38, 1.44, 4.3], "In92": [-1.66, -1.47, 4.35], "In59": [-1.67, 4.4, -1.42], "Ga78": [-4.47, -1.46, 1.5], "Ga61": [-4.5, 1.52, -1.43], "Ga93": [-4.43, 1.35, 4.24], "Ga77": [-4.45, 4.29, 1.39]}}, "change of HSE06's formation energy in a cell of twice the area, eV": 0.12, "higher_forms_without_the_electronic_search": {"r²SCAN": [{"eV_higher": 0.09, "net_spin_moment_mu_B": 1, "new_bonds_angstrom": {"In60–Ga63": 2.75, "In60–In75": 2.97, "In60–Ga80": 2.82}, "broken_bonds_angstrom": {"As54–In60": 3.15, "In60–As70": 3.26}}]}}, {"charge": "−3", "formation_energy_eV": {"HSE06": 5.72, "HISS": 6.85, "r²SCAN": 4.89}, "in_HSE06": {"net_spin_moment_mu_B": 0, "atoms": [{"atom": "Ga80", "bonds_angstrom": {"As84": 2.481, "As88": 2.486, "As72": 2.563, "In75": 2.663}, "bond_angles_degrees": [102.8, 103.3, 107.2, 110.0, 113.1, 120.2], "iao_charge": -0.04, "iao_charge_in_the_clean_stack": 0.1}, {"atom": "Ga63", "bonds_angstrom": {"As71": 2.499, "As51": 2.509, "As56": 2.574, "In75": 2.677}, "bond_angles_degrees": [102.6, 104.1, 106.0, 109.2, 115.6, 118.9], "iao_charge": -0.04, "iao_charge_in_the_clean_stack": 0.11}, {"atom": "In60", "bonds_angstrom": {"As70": 2.636, "As54": 2.653, "As52": 2.734, "In75": 2.807}, "bond_angles_degrees": [101.7, 104.1, 105.3, 112.9, 115.0, 116.4], "iao_charge": 0.1, "iao_charge_in_the_clean_stack": 0.24}, {"atom": "In75", "bonds_angstrom": {"Ga80": 2.663, "Ga63": 2.677, "In60": 2.807, "As83": 3.002}, "bond_angles_degrees": [93.6, 96.2, 97.8, 100.6, 103.7, 156.9], "iao_charge": 0.0, "iao_charge_in_the_clean_stack": 0.24}, {"atom": "As69", "bonds_angstrom": {"Ga61": 2.461, "Ga77": 2.474, "In59": 2.606}, "bond_angles_degrees": [99.8, 103.9, 104.9], "iao_charge": -0.22, "iao_charge_in_the_clean_stack": -0.17}, {"atom": "As86", "bonds_angstrom": {"Ga78": 2.473, "Ga93": 2.479, "In92": 2.611}, "bond_angles_degrees": [101.8, 103.5, 104.5], "iao_charge": -0.2, "iao_charge_in_the_clean_stack": -0.17}], "distances_across_the_defect_angstrom": {"Ga80–In75": 2.66, "Ga63–In75": 2.68, "In60–In75": 2.81, "Ga63–In60": 4.0, "Ga80–In60": 4.07, "Ga80–Ga63": 4.2}, "new_bonds_angstrom": {"In60–In75": 2.81, "Ga63–In75": 2.68, "In75–Ga80": 2.66}, "broken_bonds_angstrom": {"As69–In75": 3.53, "In75–As86": 3.37}, "largest_move_of_a_host_atom_angstrom": {"within 5 Å": 1.85, "beyond": 0.32}, "localised_orbitals": [{"eV": 0.54, "spin": "both", "filling": 1.0, "share_on_the_near_atoms": 0.61, "largest_shares": {"Ga63": 0.14, "In75": 0.11, "As86": 0.06, "Ga80": 0.05}}, {"eV": 0.79, "spin": "both", "filling": 1.0, "share_on_the_near_atoms": 0.65, "largest_shares": {"In60": 0.15, "In75": 0.12, "Ga80": 0.09, "As54": 0.05}}], "included_correction_for_periodic_images_eV": 0.16, "near_atoms_angstrom": {"In75": [-0.33, 0.48, 0.59], "Ga63": [1.18, 1.59, -1.32], "In60": [-1.67, -1.21, -1.2], "Ga80": [1.25, -1.39, 1.63], "As83": [-0.04, 2.65, 2.65], "As56": [2.61, 0.07, -2.82], "As72": [2.65, -2.9, 0.1], "As52": [-0.09, -2.8, -2.77], "As86": [-2.94, 0.09, 2.69], "As69": [-3.02, 2.73, 0.14], "As71": [2.8, 2.98, 0.0], "As88": [2.84, -0.09, 3.03], "As51": [-0.04, 3.07, -2.94], "As84": [0.03, -3.03, 3.04], "As70": [-3.19, -2.99, 0.01], "As54": [-3.26, 0.02, -2.93], "Ga95": [1.39, 1.45, 4.29], "In92": [-1.64, -1.47, 4.34], "In59": [-1.7, 4.39, -1.37], "Ga78": [-4.46, -1.46, 1.5], "Ga61": [-4.52, 1.57, -1.42], "Ga93": [-4.41, 1.35, 4.23], "Ga77": [-4.47, 4.32, 1.36]}}, "change of HSE06's formation energy in a cell of twice the area, eV": 0.2, "higher_forms_without_the_electronic_search": {"r²SCAN": [{"eV_higher": 0.28, "net_spin_moment_mu_B": 0, "new_bonds_angstrom": {"In60–Ga63": 2.68, "In60–In75": 2.8, "In60–Ga80": 2.64}, "broken_bonds_angstrom": {"As54–In60": 3.47, "In60–As70": 3.43}}, {"eV_higher": 0.62, "net_spin_moment_mu_B": 0, "new_bonds_angstrom": {"In60–Ga63": 2.56, "Ga63–In75": 2.56, "Ga63–Ga80": 2.4}, "broken_bonds_angstrom": {"As51–Ga63": 4.23, "As56–Ga63": 3.86, "Ga63–As71": 3.91}}]}}], "charges_tried_and_not_held": {"r²SCAN": {"+2": "a hole lay in the stack's own filled states, wholly or in part", "−4": "an electron lay in the stack's own empty states, wholly or in part"}}, "agreement_of_the_functionals": {"formation_energies_of_one_sign": "7 of 7"}, "run_times": ["r²SCAN relaxation in our DFT code, 32 runs (191 to 192 atoms): 85 to 1,153 s each on 16 vCPUs (AMD EPYC, AMD EPYC 9755, Intel Xeon, Intel Xeon 6975P-C).", "search of the defect's forms with the learned potential PET-MAD, 2 runs (191 atoms): 215 to 259 s each on 16 vCPUs (AMD EPYC).", "r²SCAN single point with a search for lower states in our DFT code, 7 runs (191 to 192 atoms): 127 to 275 s each on 32 vCPUs (AMD EPYC).", "r²SCAN rough single points on the proposed forms in our DFT code, 3 runs (191 atoms): 172 to 235 s each on 16 vCPUs (AMD EPYC).", "r²SCAN relaxation in our DFT code, 29 runs (191 atoms): 213 to 1,633 s each on 32 vCPUs (AMD EPYC, AMD EPYC 9755, Intel Xeon).", "r²SCAN relaxation in our DFT code, 6 runs (191 to 192 atoms): 13 to 55 s each on one H100.", "relaxations with a learned potential, and not DFT, 12 runs (191 atoms): 3 to 12 s each on one shared H100.", "HSE06 relaxation in our DFT code, 13 runs (191 to 192 atoms): 293 to 1,352 s each on 32 vCPUs (AMD EPYC, AMD EPYC 9755, Intel Xeon).", "HSE06 single point with a search for lower states in our DFT code (192 atoms): 58 s on one H200.", "HSE06 single point with a search for lower states in our DFT code, 16 runs (191 atoms): 59 to 76 s each on one H100.", "HISS single point with a search for lower states in our DFT code, 8 runs (191 to 192 atoms): 74 to 102 s each on one H100.", "TASK single point with a search for lower states in our DFT code, 7 runs (191 atoms): 16 to 28 s each on one H100.", "TASK single point with a search for lower states in our DFT code (192 atoms): 143 s on 32 vCPUs (AMD EPYC).", "HSE06 relaxation in our DFT code, 8 runs (383 to 384 atoms): 62 to 181 s each on one H100."]}